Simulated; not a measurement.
{"material": "amorphous In₅₀Sn₂₉Al₂₁ oxide", "nominal_atomic_percent": {"Al": 7.94, "In": 18.9, "O": 62.19, "Sn": 10.96}, "how_its_cells_were_made": "The learned potential PET-MAD-S 1.6 cooled 6 melts of about 100 atoms (starting temperature 3400 to 4200 K) at 75 to 250 K/ps, with its pressure corrected to DFT's, to 45% of their starting temperature, and then to 300 K in a few ps. VASP, in r²SCAN+rVV10 without spin, then relaxed each glass's atoms and volume at 0 K. Springs kept the hot anions from pairing. So fast a quench leaves more disorder than a real glass has, and the composition may really crystallise or unmix.", "cell": "Number 5 of 6. One cell's values scatter about the glass's.", "atoms_in_the_cell": {"Al": 8, "In": 18, "O": 61, "Sn": 11}, "structure": {"method": "A learned potential's quench, last relaxed in r²SCAN+rVV10 by our DFT code.", "cubic_cell_side_angstrom": 10.567, "positions_angstrom": {"Al": [[10.31, 0.77, 8.12], [3.82, 6.84, 1.43], [1.31, 10.25, 5.38], [4.22, 8.82, 8.75], [6.56, 2.96, 0.6], [9.47, 4.74, 2.3], [0.89, 0.25, 2.79], [2.56, 0.92, 8.16]], "In": [[0.5, 7.42, 4.02], [6.11, 6.09, 7.02], [4.92, 9.95, 6.09], [9.11, 1.37, 0.72], [3.3, 6.97, 5.67], [3.53, 1.88, 1.19], [8.55, 9.87, 5.42], [7.05, 2.5, 6.09], [6.64, 6.15, 0.18], [5.84, 9.45, 0.77], [5.63, 4.42, 3.38], [3.44, 9.4, 2.99], [8.25, 8.33, 9.11], [0.82, 7.62, 7.53], [3.25, 5.96, 8.97], [8.92, 8.87, 2.05], [9.84, 2.66, 4.09], [8.68, 3.73, 8.73]], "O": [[1.83, 5.73, 0.08], [9.95, 0.15, 2.04], [7.29, 1.65, 10.27], [6.67, 6.01, 2.44], [1.86, 3.2, 1.34], [5.45, 3.52, 5.24], [10.05, 7.24, 9.02], [3.52, 2.2, 7.13], [3.77, 10.19, 7.75], [4.44, 8.55, 4.67], [7.0, 10.06, 6.8], [2.12, 5.87, 7.11], [2.15, 0.24, 1.55], [0.02, 4.5, 8.47], [7.47, 10.5, 1.64], [2.36, 3.72, 5.21], [3.96, 9.5, 10.38], [4.62, 7.63, 7.43], [10.28, 6.75, 5.9], [8.99, 10.29, 9.07], [9.92, 4.89, 0.5], [7.46, 6.98, 5.51], [6.91, 9.37, 3.96], [6.03, 2.07, 7.92], [2.44, 7.99, 9.02], [9.48, 8.73, 4.01], [4.64, 6.69, 10.44], [3.92, 5.28, 2.26], [9.18, 2.94, 2.07], [5.01, 8.03, 2.2], [7.42, 4.27, 10.38], [5.09, 6.04, 4.94], [7.66, 8.0, 0.59], [1.44, 9.39, 3.68], [3.0, 0.36, 5.17], [2.23, 6.35, 3.96], [0.36, 4.44, 3.3], [4.81, 0.31, 2.19], [9.87, 6.68, 2.26], [10.12, 3.79, 5.89], [3.67, 2.81, 3.19], [3.32, 1.53, 9.66], [8.13, 1.36, 4.57], [2.48, 7.99, 1.53], [7.67, 4.46, 6.91], [8.64, 1.83, 7.61], [5.52, 1.04, 4.96], [1.24, 10.47, 8.99], [6.22, 9.48, 9.24], [8.4, 4.57, 3.87], [10.23, 2.21, 9.76], [0.7, 1.17, 4.26], [4.88, 4.85, 8.18], [0.09, 8.71, 0.58], [6.41, 2.67, 2.34], [4.9, 3.24, 0.17], [10.36, 10.25, 6.52], [2.47, 3.89, 8.86], [7.22, 6.62, 8.73], [1.81, 8.56, 6.01], [1.09, 1.82, 7.43]], "Sn": [[8.88, 5.43, 5.58], [1.3, 3.85, 6.97], [7.2, 0.58, 8.54], [1.95, 9.37, 0.01], [2.31, 4.41, 3.15], [3.79, 2.25, 5.15], [6.15, 7.47, 3.9], [0.15, 6.75, 0.35], [0.94, 3.8, 10.24], [6.56, 0.8, 3.23], [4.41, 3.0, 8.76]]}}, "density": {"method": "The volume that VASP's r²SCAN+rVV10 gave after the learned potential's quench.", "known_error": "It was 4% from the measured density (root mean square) in 45 oxide glasses and dense films.", "g_per_cm3": 6.42}, "thermal_conductivity": {"method": "Calculated by the harmonic theory of Allen and Feldman, in r²SCAN+rVV10 without spin, by our plane-wave PAW DFT code. That relaxed the cell's atoms again at its volume, to 0.003 eV/Å, and found its force constants by perturbation theory, at 500 eV and Γ. They were interpolated to 4×4×4 wavevectors, with the long-ranged forces of the Born charges. A mode's diffusivity sums its couplings to the others by the heat flux, and we gave that sum's delta function a Gaussian's standard deviation of 1.2 meV, which is four spacings of the lower half of the modes. The modes have Bose–Einstein statistics, and the structure is frozen at every temperature. Anharmonicity, the long free paths of sound waves, any electrons' heat and a film's interfaces are left out.", "known_error": "It usually reads low, and it failed its check on films. For about 55 bulk oxide glasses at room temperature, it gave a median 0.8 of the measured value, and 0.65 to 1.1 for eight in ten. About a quarter of those were measured as diffusivities, which we multiplied by our own heat capacities. For 19 oxide and nitride films the median was 0.8 too, but that range was 0.5 to 1.6, and it predicted the changes between one laboratory's films no better than assuming none. In–Zn and In–Ga–Zn oxides read 0.45 to 0.75, and no oxide of Hf or Zr could be checked. Other temperatures are nearly unchecked, and the cold values can be much lower still, as Si₃N₄'s was at 100 K.", "at_300_k_w_per_m_k": 0.858, "along_x_y_and_z_at_300_k_w_per_m_k": [0.86, 0.837, 0.876], "by_temperature_w_per_m_k": {"100 K": 0.454, "150 K": 0.612, "200 K": 0.724, "250 K": 0.802, "300 K": 0.858, "400 K": 0.925, "500 K": 0.963, "600 K": 0.985}}, "dielectric_response": {"method": "Perturbation theory in r²SCAN+rVV10 by our DFT code, on a shifted 2×2×2 mesh, with the ions' part from the harmonic modes at Γ. One soft mode can dominate that part in a cell.", "known_error": "These weren't themselves checked against measurements. In 356 oxide cells both constants were a median 2% above those of a method in VASP, whose static constant erred by about 25% against measured oxides. That one was 1.6 to 1.8 times too high for five of nine films with much La or Zr, and only 0.4 to 0.6 of the four highest measured constants, those of Nb₂O₅, SrTa₂O₆, LaLuO₃ and a bismuth borate.", "electronic_dielectric_constant": 4.21, "static_dielectric_constant": 15.9, "mean_born_charges_e": {"Al": 2.98, "In": 3.33, "O": -2.1, "Sn": 4.03}}, "notes_on_the_results": {"remarks": ["1 of the 6 melts showed Bragg peaks at first, and ended amorphous only when cooled again, faster."]}, "run_times": ["r²SCAN+rVV10 relaxation, perturbation theory with a field and Allen–Feldman sums in our DFT code (98 atoms): 509 s on 16 vCPUs (AMD EPYC)."]}